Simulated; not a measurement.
{"formula": "CuAgZn", "space_group": "Imm2", "property": "relaxed structure and formation energy", "method": {"name": "r²SCAN", "program": "dft", "known_error": "On alloys and other crystals with few anions or none in our tests, it missed measured formation enthalpies by 0.05 eV per atom and volumes by 1.5% on average. Its competing phases and elements may have used any of our builds. Put on one zero, their energies agreed within 0.13 meV per atom in nine of ten, but about one magnetic run in fifty ended in another state."}, "notes": ["A learned potential took the relaxation's first steps, and DFT finished it. No distortion of lower symmetry was looked for, except any that an order of spins or orbitals brings, so the crystal may be unstable against one.", "The hull is built from a list of measured and predicted phases of these elements, in the same method. Most of those were relaxed by a learned potential and then loosely by DFT, which in a few left the potential's cell as it was.", "In our tests the cohesive energies of 22 transition metals missed by 0.4 eV per atom on average, and a compound carries its elements' errors in proportion.", "The states at the Fermi level are averaged over about 0.1 eV.", "The formation energy is relative to fcc Cu, fcc Ag and hcp Zn.", "Our list of phases has no other structure of this formula, so none was compared."], "structure": {"cell": {"a": 2.992, "b": 3.036, "c": 9.298}, "sites": [["Cu", "2a", 0, 0, 0], ["Ag", "2a", 0, 0, 0.3214], ["Zn", "2a", 0, 0, 0.6396]], "relaxed_in": "r²SCAN", "before_relaxation": {"source": "a calculated one from the Alexandria database", "space_group": "Imm2", "cell": {"a": 2.924, "b": 3.321, "c": 9.119}, "sites": [["Cu", "2a", 0, 0, 0], ["Ag", "2a", 0, 0, 0.3223], ["Zn", "2a", 0, 0, 0.6416]]}}, "values": {"formation_energy_eV_per_atom": -0.011, "energy_above_hull_meV_per_atom": 63, "cohesive_energy_eV_per_atom": 2.76, "band_gap_eV": 0.0, "states_at_fermi_level_per_eV_per_atom": 0.25, "unenhanced_sommerfeld_coefficient_mJ_per_K2_per_mol_of_atoms": 0.6, "density_g_per_cm3": 9.31, "volume_Å3_per_atom": 14.08, "magnetic_order": "none", "dimensions_of_bonding": 3, "is_polar": true, "nearest_neighbours_Å": {"Cu–Zn": 2.5, "Cu–Ag": 2.7}, "neighbours": {"Cu": "4 Zn at 2.50 Å, 5 Ag (4 at 2.70 and 1 at 2.99 Å) and 4 Cu (2 at 2.99 and 2 at 3.04 Å)", "Ag": "5 Cu (4 at 2.70 and 1 at 2.99 Å), 5 Zn (4 at 2.72 and 1 at 2.96 Å) and 4 Ag (2 at 2.99 and 2 at 3.04 Å)", "Zn": "4 Cu at 2.50 Å, 5 Ag (4 at 2.72 and 1 at 2.96 Å) and 4 Zn (2 at 2.99 and 2 at 3.04 Å)"}, "lowest_mixture_of_other_formulas": [{"formula": "Cu5Zn8", "space_group": "I-43m", "share_of_atoms": 0.456, "formation_energy_eV_per_atom": -0.126, "structure_is_from": "the Materials Project"}, {"formula": "Ag", "share_of_atoms": 0.333}, {"formula": "Cu3Zn", "space_group": "Pm-3m", "share_of_atoms": 0.21, "formation_energy_eV_per_atom": -0.076, "structure_is_by_analogy": true}], "energy_above_that_mixture_meV_per_atom": 63}, "notes_on_the_results": {"notes": ["The crystal's structure is within 0.1 Å of space group I4mm.", "No lower state came from starting with parallel spins."]}, "run_times": {"relaxation_and_ground_state": ["The learned potential PET-MAD, first guess at the structure, which DFT may not use (3 atoms): 14 s on 4 vCPUs (AMD EPYC).", "r²SCAN single point, 4 runs (3 atoms): from 9 s (240 k-points, spin-polarised) to 15 s (768 k-points, spin-polarised, light settings) on 4 vCPUs (Intel Xeon), summing to 43 s.", "r²SCAN relaxation, 2 runs (3 atoms, 972 k-points): 26 s (5 steps) and 28 s (9 steps) on 4 vCPUs (Intel Xeon).", "r²SCAN relaxation (3 atoms, 5,184 k-points, 12 steps): 55 s on 16 vCPUs (Intel Xeon).", "r²SCAN single point with band energies (3 atoms, 972 k-points, bands at 766 k-points): 25 s on 4 vCPUs (Intel Xeon).", "Together these used 24 vCPU-minutes."]}}